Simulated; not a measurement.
{"formula": "Na2YNpTe4", "space_group": "P2/m", "property": "refractive index and optical absorption", "method": {"name": "r²SCAN+rVV10 by independent particles, moved to HSE06's gap, without excitons, local fields, phonons or spin–orbit coupling", "program": "dft", "known_error": "In our test on PbTe, whose gap spin–orbit coupling nearly closes, this method falsely made it a solar cell of 28% efficiency."}, "notes": ["In a magnet one shift for all transitions is crude, and those within an ion's own shell, which colour many such crystals, are missing. With Np, spin–orbit coupling could lower the edge by anything from almost nothing to about 1.2 eV, and no value from this spectrum is corrected for that. If p, d or f levels of Np and Te form a band edge, spin–orbit coupling mixes them, which can brighten a weak or forbidden transition, though not one that parity forbids, and can shrink the spread between polarisations. r²SCAN+rVV10 misplaces the f levels of Np, so the transitions from or to them are unreliable.", "Spin–orbit coupling, which is left out, splits a partly filled f shell, and may change the gap and this spectrum markedly.", "The onsets share the error of HSE06's gap. We have no test on such magnets, and in our tests on four magnetic dioxides of actinides HSE06 missed the measured gap by 0.3 eV on average.", "The remaining notes are on the crystal's structure and ground state.", "A partly filled 5f shell has several states in r²SCAN, and a calculation can end in one that is up to 0.1 eV per atom above the lowest, with another gap and another ranking of the magnetic orders.", "The ground state's moments on neptunium are the spins alone, without the orbital moments that spin–orbit coupling brings. The real moments on neptunium, and their order, may be quite different, or they may vanish.", "The ground state's two gaps alone don't show whether spin–orbit coupling has inverted the bands.", "With moments on an open 5f shell, the gap in r²SCAN+rVV10 was typically one to two thirds of HSE06's in our tests, both without spin–orbit coupling, which may narrow them.", "With spin–orbit coupling a gap in r²SCAN+rVV10 is usually too narrow, unless the bands are inverted, so it needn't be nearer the real one than the gap without.", "r²SCAN+rVV10 can choose the wrong magnetic order, or give one to a crystal that really has none."], "caution": "Some of these results are doubtful; see the notes after them.", "values": {"refractive_index_at_long_wavelengths": 2.62, "electronic_permittivity": 6.87, "refractive_index_at_589_nm": 3.11, "refractive_index_at_589_nm_by_polarisation": {"perpendicular to the ab plane": 2.74, "along b": 3.09, "along a": 3.48}, "birefringence_at_long_wavelengths": 0.28, "birefringence_at_589_nm": 0.739, "abbe_number": null, "onset_of_direct_absorption_at_1_per_μm_eV": 1.83, "onset_above_band_gap_eV": 0.16, "onset_of_direct_absorption_at_10_per_μm_eV": 2.24, "direct_absorption_at_589_nm_per_μm": 5.5, "efficiency_of_an_ideal_solar_cell_0.5_μm_thick_by_direct_absorption_percent": 24.9}, "structure": {"cell": {"a": 7.741, "b": 4.455, "c": 7.846, "beta": 109.06}, "sites": [["Na", "1a", 0, 0, 0], ["Na", "1e", 0.5, 0.5, 0], ["Y", "1f", 0, 0.5, 0.5], ["Np", "1g", 0.5, 0, 0.5], ["Te", "2m", 0.2401, 0, 0.7368], ["Te", "2n", 0.2469, 0.5, 0.2596]], "relaxed_in": "r²SCAN+rVV10", "starting_structure": "a calculated one from the Alexandria database"}, "ground_state": {"method": "r²SCAN+rVV10", "program": "dft", "energy_above_hull_meV_per_atom": 2, "magnetic_order": "antiferromagnetic", "kind_of_order_is_decided_in_this_method": false}, "notes_on_the_results": {"notes": ["Spin–orbit coupling takes much of r²SCAN+rVV10's gap, so this spectrum, which lacks it, may be far from the real one.", "Every transition is moved up by 0.61 eV, which makes the least direct gap 1.66 eV, as in HSE06. That is also its band gap.", "The transition across r²SCAN+rVV10's least direct gap is weak: its Kane energy 2|p|²/m is 0.08 eV, as a mean over polarisations. That is summed over the 2 transitions within about 0.03 eV of the lowest. The first transition at that point whose mean Kane energy is 1 eV or more lies 1.13 eV higher.", "Some polarisation reaches 1 per μm at 1.73 eV, and at 2.09 eV all of them do, a spread of 0.36 eV. The first polarisation lies along a and the last perpendicular to the ab plane, 87° apart.", "Up to 9 eV, the mean ε₂, smoothed by 0.1 eV, has peaks of 3.1 at 2.4 eV, 9.0 at 3.8 eV and 9.9 at 5.9 eV.", "Light of 589 nm lies above the direct gap, so the index there is the real part of a complex one, which we haven't tested and which can change fast with the wavelength. The mean index doesn't rise from 656 nm to 486, where it is 3.02 and 2.76, so it has no Abbe number.", "Sunlight (AM1.5G) offers 23.6 mA/cm² above the band gap of 1.66 eV, of which a film 500 nm thick on a mirror, with no reflection at its front, absorbs 19.9. With only the radiative loss of a perfect absorber with that gap, a film's efficiency would be 24.9%.", "The remaining notes are on the crystal's structure and ground state.", "Its orders lie further apart than couplings of spins could put them, mostly by their fillings of the 5f orbitals, so the order is in doubt."]}, "run_times": {"this_property": ["HSE06 single point with band energies (16 atoms, 16 k-points, bands at 4 k-points, spin-polarised): 34 min on 16 vCPUs (AMD EPYC).", "HSE06 single point with band energies (16 atoms, 16 k-points, bands at 4 k-points, spin-polarised): 8.8 min on 32 vCPUs (Intel Xeon).", "PBEsol+U single point, 2 runs (16 atoms, 9 k-points, spin-polarised): 21 s to 2.4 min each on 4 vCPUs (Intel Xeon).", "PBEsol+U search for the lowest filling of the orbitals (16 atoms, 9 k-points, spin-polarised, light settings): 4.6 min on 4 vCPUs (Intel Xeon).", "r²SCAN+rVV10 single point with independent-particle optics, 2 runs (16 atoms, 72 k-points, spin-polarised): 1.8 min (1 k-point for the optics, 61 empty bands) and 42 min (123 empty bands, k·p interpolation between the k-points) on 16 vCPUs (Intel Xeon).", "Together these used 26 vCPU-hours."]}}